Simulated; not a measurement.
{"formula": "La6AuZn5", "space_group": "Immm", "property": "orbital make-up of the electronic states", "method": {"name": "r²SCAN, with Löwdin's projections of the states", "program": "our DFT code", "known_error": "In our tests on 61 crystals, our DFT code and VASP agreed within 0.05 eV on a centre and 1 point on a share nine times in ten, but another choice of orbitals often changes a share by 10 to 60% of itself, and typically moves a centre by 0.1 eV, or by 0.3 for an early metal's d and 0.7 for a metal's p."}, "notes": ["Our DFT code projects the states on free atoms' orbitals, made orthogonal by Löwdin's method, and our own script averages over energy, so counts and shares are approximate.", "A shell's centre is the mean energy of the middle 80% of its filled states, over all its element's atoms, and its marks are the means around their 10% and 90% points. Its count includes its share of the bonds, so a formally empty shell has one too.", "In our tests against measurement (in arXiv:1505.05245 and arXiv:2007.11150), r²SCAN put the d states of Zn and Cd 1.6 to 3.2 eV too high.", "Energies are from the Fermi level, and states are counted down to −12 eV, or −17 for La 5d and Zn 3d. A shell may have gaps between its marks, so its centre is a mean and needn't be a level. Weight in a distant band can pull a mark far out, and the centre too.", "Densities of states are of both spins, and are converged to about 5%, except beside narrow peaks and in dips. Those at the Fermi level are averaged over about 0.1 eV, so beside a steep edge they take in its tail.", "The rest of the states lies in shells that aren't named, such as most elements' outer s, or in no orbital, as between the atoms. Most metals' empty p shells aren't projected on, so their neighbours' counts and shares take in part of that weight.", "The d shell of La is wide enough to take in part of the neighbours' states, so its weight in the filled states and at the Fermi level can be too high.", "The f shell of La is empty in the free atom, so its count is mixed in from other states, and its weight in the filled states and at the Fermi level depends much on the projection.", "These states are calculated without spin–orbit coupling, which would split Au 5d."], "structure": {"cell": {"a": 5.312, "b": 7.518, "c": 15.964}, "sites": [["La", "4g", 0, 0.2492, 0], ["La", "8l", 0, 0.2516, 0.3344], ["Au", "2b", 0, 0.5, 0.5], ["Zn", "2c", 0.5, 0.5, 0], ["Zn", "4i", 0, 0, 0.1759], ["Zn", "4j", 0.5, 0, 0.3312]], "relaxed_in": "r²SCAN", "starting_structure": "a calculated one from the Alexandria database"}, "values": {"filled_shells": {"La 5d": {"electrons_per_atom": 2.6, "centre_eV": -1.68, "lower_mark_eV": -4.5, "upper_mark_eV": -0.2}, "La 4f": {"electrons_per_atom": 0.2, "centre_eV": -1.12, "lower_mark_eV": -4.5, "upper_mark_eV": -0.1}, "Au 5d": {"electrons_per_atom": 9.5, "centre_eV": -4.93, "lower_mark_eV": -5.1, "upper_mark_eV": -4.4}, "Zn 3d": {"electrons_per_atom": 9.9, "centre_eV": -7.19, "lower_mark_eV": -7.3, "upper_mark_eV": -7.1}}, "states_at_the_fermi_level_per_eV_per_atom": 0.96, "mean_states_per_eV_per_atom_in_ranges_from_the_fermi_level": {"−1.5 to 0 eV": 0.8, "−0.3 to 0 eV": 0.85, "0 to 0.3 eV": 0.94, "0 to 1.5 eV": 1.1}, "shares_at_the_fermi_level_percent": {"La 5d": 75, "La 4f": 7, "Au 5d": 1, "Zn 3d": 1, "the rest": 16}, "states_at_the_fermi_level_per_eV_per_atom_of_its_element": {"La 5d": 1.43, "La 4f": 0.13, "Au 5d": 0.14, "Zn 3d": 0.021}}, "ground_state": {"method": "r²SCAN", "program": "our DFT code", "energy_above_hull_meV_per_atom": 12, "magnetic_order": "none"}, "notes_on_the_results": {"notes": ["Within 1.5 eV of the Fermi level the density of states, per eV and atom and averaged over about 0.1 eV, is highest (2.03) at +1.20 eV. Within 1.5 eV of the Fermi level it is lowest (0.39) at +0.75 eV."]}, "run_times": {"this_property": ["Our DFT code, r²SCAN single point with density of states (12 atoms, 7×7×7 k-mesh, 13×13×13 k-mesh for the density of states): 82 s on 16 vCPUs (AMD EPYC)."]}}